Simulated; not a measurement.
{"formula": "CaScGa", "space_group": "P4/nmm", "property": "electric field gradients and quadrupole couplings", "method": {"name": "r²SCAN", "program": "dft", "known_error": "In our tests on 74 crystals, 83 quadrupole couplings of various elements lay typically 10% from the measured ones, and within 25% four times in five, though small ones can be far off."}, "notes": ["The gradients are for atoms at rest. Vzz is the tensor's principal value of largest size. A coupling is the size of eQVzz/h, for the isotope's tabulated quadrupole moment Q (Stone, IAEA, INDC(NDS)-0833, 2021)."], "caution": "Some of these results are doubtful; see the notes after them.", "values": {"sites": {"Ca": {"Vzz_1e21_V_per_m2": -0.56, "asymmetry": 0.0, "isotope": "43Ca", "quadrupole_coupling_size_MHz": 0.551, "highest_NQR_line_MHz": 0.118}, "Sc": {"Vzz_1e21_V_per_m2": 2.7, "asymmetry": 0.0, "isotope": "45Sc", "quadrupole_coupling_size_MHz": 14.3, "highest_NQR_line_MHz": 3.07}, "Ga": {"Vzz_1e21_V_per_m2": 6.21, "asymmetry": 0.0, "Vzz_axis": "along c (towards a neighbouring Ca)", "isotope": "69Ga", "quadrupole_coupling_size_MHz": 25.7, "highest_NQR_line_MHz": 12.8}}}, "structure": {"origin_choice": 2, "cell": {"a": 4.774, "c": 6.924}, "sites": [["Ca", "2c", 0.25, 0.25, 0.3619], ["Sc", "2a", 0.75, 0.25, 0], ["Ga", "2c", 0.25, 0.25, 0.7952]], "relaxed_in": "r²SCAN", "starting_structure": "a calculated one from the Alexandria database"}, "ground_state": {"method": "r²SCAN", "program": "dft", "energy_above_hull_meV_per_atom": 43, "magnetic_order": "none"}, "notes_on_the_results": {"notes": ["By Löwdin's projections, Ga's p orbital along the axis of Vzz holds 0.97 electrons, and the two across it 1.09 each on average. These counts move charge from anions to cations, so they compare only between sites with like neighbours, and to about 0.03 electron. In our tests an imbalance of under 0.2 electron followed the gradient poorly.", "At Ca and Sc, a coarser mesh of k-points may change the gradient by up to a quarter, or by 0.04 × 10²¹ V/m² where it is small.", "The remaining notes are on the crystal's structure and ground state.", "The ground state's bands, in r²SCAN, touch or overlap only slightly, and that functional can close a real gap."]}, "run_times": {"this_property": ["r²SCAN single point with electric field gradients (6 atoms, 2,592 k-points): 13 s on 16 vCPUs (Intel Xeon).", "r²SCAN single point with electric field gradients (6 atoms, 1,210 k-points): 33 s on 4 vCPUs (Intel Xeon).", "r²SCAN single point (6 atoms, 576 k-points): 20 s on 4 vCPUs (Intel Xeon).", "Together these used 7.0 vCPU-minutes."]}}